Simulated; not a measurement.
{"series": "Core levels after a step on amorphous HfO₂ with 6.7 OH per nm²: HfL₄ binds at O–H and loses L as HL", "what_changes": "the ligand L", "about": "These values are gathered from the members' own records, and the series may have further members that aren't given here. A pair of members is compared in the methods that have both. The methods disagree on it if two put it in opposite orders, each by more than any stated margin, and it's otherwise too close to tell if one is within that margin. Signs are counted likewise. A percentage is null where the mean size is within the margin. Agreement between methods doesn't show that they're right.", "quantities": [{"quantity": "Hf 4f7/2 binding energy from the clean face's vacuum level, in eV", "methods_and_checks": ["Plane-wave PAW DFT in VASP 6.6.1, as the difference of total energies with and without a core hole, corrected on a surface for the hole's periodic images. Each functional takes the same structure, which r²SCAN+rVV10 in our DFT code relaxed, mostly from a learned potential's proposal. Each element's binding energies are tied to one measured line, so the functionals' agreement on their size shows little, and it's their changes between members that test them. The runs have a frozen core, and on our test molecules r²SCAN's 2p shifts of Al, Si, P and S were on average 6 to 7% larger than all-electron PySCF's, by up to 0.6 eV, and some metals' were off by as large a share or more. A small shift whose initial- and final-state parts nearly cancel can be off by a larger one. A member with unlike atoms of an element gives the sort that its note names. Unless the quantity names an element, that atom can be of another element from one member to the next, as the one that binds comes first. Outside metals each face has its own zero, its vacuum level, so a change of binding energy between faces includes that of their potentials, and spectra wouldn't show it as it stands. Members can differ in their site and coverage, and their own records have the known errors."], "members": [{"member": "Cl", "note": "4f7/2 of Hf in Cl3Hf, bonded to 3 Cl, and to 2 O of the surface; its sort is unchecked against measurements", "r²SCAN": 21.22, "HSE06": 21.22, "PBEsol": 20.83}, {"member": "NMe₂", "note": "4f7/2 of Hf in C6H18HfN3, bonded to 3 N, and to 2 O of the surface; its own record has a doubt; its sort is unchecked against measurements", "r²SCAN": 19.99, "HSE06": 19.98, "PBEsol": 19.68}], "agreement": {"margin": 0.1, "all methods": {"on_each_member's_sign": {"agree": 2, "disagree": 0}, "on_each_pair's_order": {"agree": 1, "disagree": 0}}, "HSE06 against r²SCAN": {"on_each_member's_sign": {"agree": 2, "disagree": 0}, "on_each_pair's_order": {"agree": 1, "disagree": 0}, "mean_difference": -0.005, "mean_absolute_difference_as_percent_of_the_mean_size": 0.0, "mean_absolute_difference_in_changes_between_members_as_percent_of_their_mean_size": 0.8}, "PBEsol against r²SCAN": {"on_each_member's_sign": {"agree": 2, "disagree": 0}, "on_each_pair's_order": {"agree": 1, "disagree": 0}, "mean_difference": -0.35, "mean_absolute_difference_as_percent_of_the_mean_size": 1.7, "mean_absolute_difference_in_changes_between_members_as_percent_of_their_mean_size": 6.5}}}, {"quantity": "shift from the substrate's own line, of a surface atom that the species has changed, in eV", "methods_and_checks": ["Plane-wave PAW DFT in VASP 6.6.1, as the difference of total energies with and without a core hole, corrected on a surface for the hole's periodic images. Each functional takes the same structure, which r²SCAN+rVV10 in our DFT code relaxed, mostly from a learned potential's proposal. Each element's binding energies are tied to one measured line, so the functionals' agreement on their size shows little, and it's their changes between members that test them. The runs have a frozen core, and on our test molecules r²SCAN's 2p shifts of Al, Si, P and S were on average 6 to 7% larger than all-electron PySCF's, by up to 0.6 eV, and some metals' were off by as large a share or more. A small shift whose initial- and final-state parts nearly cancel can be off by a larger one. A member with unlike atoms of an element gives the sort that its note names. Unless the quantity names an element, that atom can be of another element from one member to the next, as the one that binds comes first. Outside metals each face has its own zero, its vacuum level, so a change of binding energy between faces includes that of their potentials, and spectra wouldn't show it as it stands. Members can differ in their site and coverage, and their own records have the known errors."], "members": [{"member": "Cl", "note": "1s of surface O bonded to Hf, and to Hf of the species; its sort is unchecked against measurements", "r²SCAN": 0.34, "HSE06": 0.33, "PBEsol": 0.29}, {"member": "NMe₂", "note": "1s of surface O bonded to Hf, and to Hf of the species; its own record has a doubt; its sort is unchecked against measurements", "r²SCAN": 0.12, "HSE06": 0.1, "PBEsol": 0.1}], "agreement": {"margin": 0.1, "all methods": {"on_each_member's_sign": {"agree": 1, "disagree": 0, "too_close_to_tell": 1}, "on_each_pair's_order": {"agree": 1, "disagree": 0}}, "HSE06 against r²SCAN": {"on_each_member's_sign": {"agree": 1, "disagree": 0, "too_close_to_tell": 1}, "on_each_pair's_order": {"agree": 1, "disagree": 0}, "mean_difference": -0.015, "mean_absolute_difference_as_percent_of_the_mean_size": 6.5, "mean_absolute_difference_in_changes_between_members_as_percent_of_their_mean_size": 4.5}, "PBEsol against r²SCAN": {"on_each_member's_sign": {"agree": 1, "disagree": 0, "too_close_to_tell": 1}, "on_each_pair's_order": {"agree": 1, "disagree": 0}, "mean_difference": -0.035, "mean_absolute_difference_as_percent_of_the_mean_size": 15.2, "mean_absolute_difference_in_changes_between_members_as_percent_of_their_mean_size": 13.6}}}]}